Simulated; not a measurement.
{"formula": "GeTe", "space_group": "Fm-3m", "property": "barrier to an ion's migration", "of": {"ion": "Ge", "charge": 2, "mechanism": "interstitial", "path": "the easiest"}, "method": {"name": "a search for hops in the learned potential PET-MAD, which gave no path to be calculated in r²SCAN+rVV10", "program": "UPET 0.3.1 and ASE 3.30", "known_error": "For insulators' own interstitials we have compared only four barriers with measurements, and plain r²SCAN was 0.2 to 0.4 eV too low for F in three fluorites, and 0.06 for Ag in AgBr."}, "notes": ["Within one search, any second potential only recalculates the energies, with no atom moved, and its figures aren't given here.", "The values leave out spin–orbit coupling.", "The remaining notes are on the crystal's structure and ground state.", "A real form can lie above another if it is made at high pressure or temperature. DFT can also misrank two forms, as r²SCAN puts rutile above anatase, and hcp Co above bcc.", "With spin–orbit coupling a gap in r²SCAN+rVV10 is usually too narrow, so it needn't be nearer the real one than the gap without."], "caution": "The crystal's structure or ground state is in some doubt; see the notes after the results.", "structure": {"cell": {"a": 5.945}, "sites": [["Ge", "4a", 0, 0, 0], ["Te", "4b", 0.5, 0.5, 0.5]], "relaxed_in": "r²SCAN+rVV10", "starting_structure": "a calculated one from the Materials Project"}, "values": {"barrier_eV": null}, "ground_state": {"method": "r²SCAN+rVV10", "program": "dft", "energy_above_hull_meV_per_atom": 49, "magnetic_order": "none"}, "notes_on_the_results": {"notes": ["No barrier is given, since the perfect crystal is unstable in the learned potential PET-MAD: relaxed from small random shifts, its atoms end up to 0.1 Å from their sites, and its energy falls by 12 meV per atom, which is too far for the search to follow hops between those sites. That rests on structures that the potential relaxed and DFT didn't.", "The remaining notes are on the crystal's structure and ground state.", "The crystal lies 49 meV per atom above another structure of this formula, one from Alexandria in space group R-3m, whose strongest bonds, judged by their lengths, form layers.", "In r²SCAN+rVV10, a gap as narrow as this crystal's is often half the real one, or less."]}, "run_times": {"this_property": ["The learned potential PET-MAD, relaxations and nudged elastic bands for an interstitial's hops, unfinished (55 atoms): 33 s on 16 vCPUs (Intel Xeon)."]}}